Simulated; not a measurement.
{"material": "amorphous Mg₅₃Mo₂₆Ni₂₁", "family": "amorphous metals", "design": {"base": "Mg", "second": "Mo", "second_percent": 26, "third": "Ni", "third_percent": 21, "fourth": null, "fourth_percent": 0}, "nominal_atomic_percent": {"Mg": 53.0, "Mo": 26.0, "Ni": 21.0}, "method": "The learned potential PET-MAD-S 1.6 cooled 6 melts of about 100 atoms (starting temperature 1800 to 2100 K) at 20 to 23 K/ps, with its pressure corrected to DFT's, to 45% of their starting temperature, and then to 300 K in a few ps. r²SCAN then relaxed each glass's atoms and volume at 0 K. So fast a quench leaves more disorder than a real glass has, and the composition may really crystallise or unmix. VASP then calculated the cells in r²SCAN at one k-point, without spin. A cell counts as relaxed if no force is over 0.15 eV/Å. For the moduli, our DFT code relaxed the atoms of each cell further, to a tolerance of 0.01 eV/Å, in r²SCAN at one k-point, at VASP's volume and with spin treated as in VASP. In the cells that gave moduli, no atom moved by more than 0.06 Å. Our DFT code then relaxed the atoms again under each of six strains, at ±1%. A cell gives no moduli if an atom then moves by over 0.15 Å. The cells that stay elastic may be stiffer than the others. A standard error from two or three cells can be far too small. One k-point is coarse for a metal, so a finer mesh could move the moduli either way. The moduli are Voigt's averages, an upper bound. Neighbours are counted within the mean of their solid-angle shells, and their means are over the atoms. The mean bond length averages each kind of bond's median. The formation energy is from the elements' crystals and molecules, whose runs had their own cutoff and k-meshes, with no correction.", "check_against_measurements": {"summary": "Against measurements on amorphous metals, this method's mean error, and its root-mean-square error in a change, were: density 3% high and 9% (31 cases); Young's modulus 9% low and 17% (58 cases, and 2 with no value). Over amorphous materials of all sorts, they were 1% high and 2% for 50 bond lengths, and 1% high and 13% for 53 coordination numbers. No formation energy or thermal conductivity was compared. Magnetisations were compared almost only for alloys rich in Fe, Co and Ni. The spins start parallel, so a dilute alloy can keep a moment here and really be no ferromagnet, as Co₄₅Y₅₅ did, with 0.12 T. Moduli for which DFT relaxed the atoms under strain, as here, weren't compared with measurements. In those that were, a learned potential proposed how the atoms shift, which relaxes them less fully, and so gives stiffer values. So this record's method is probably further below measured moduli, on average, than that comparison shows.", "properties": {"density": {"bar": "missed, with an error in a change of 9%, against a bar of 5.5% and 80% for predicting no change", "least_change_taken_as_resolved": "10%"}, "Young's modulus": {"bar": "unchecked", "least_change_taken_as_resolved": "22%"}}}, "caution": "Some of these results are doubtful; see the notes after them.", "density_g_per_cm3": {"mean": 4.794, "standard_error": 0.008, "cells": 6}, "youngs_modulus_gpa": {"mean": 60.796, "standard_error": 2.929, "cells": 3}, "mean_coordination": {"mean": 12.243, "standard_error": 0.027, "cells": 6}, "mean_bond_length_angstrom": {"mean": 2.892, "standard_error": 0.003, "cells": 6}, "formation_energy_ev_per_atom": {"mean": 0.154, "standard_error": 0.007, "cells": 6}, "reuss_lower_bound_on_youngs_modulus_gpa": 40.112, "neighbours": {"Mg": {"Mg": {"number": 7.805, "median_distance_angstrom": 3.081}, "Mo": {"number": 2.217, "median_distance_angstrom": 3.004}, "Ni": {"number": 2.56, "median_distance_angstrom": 2.713}}, "Mo": {"Mg": {"number": 4.519, "median_distance_angstrom": 3.004}, "Mo": {"number": 6.038, "median_distance_angstrom": 2.785}, "Ni": {"number": 2.186, "median_distance_angstrom": 2.645}}, "Ni": {"Mg": {"number": 6.46, "median_distance_angstrom": 2.713}, "Mo": {"number": 2.706, "median_distance_angstrom": 2.645}, "Ni": {"number": 1.603, "median_distance_angstrom": 2.544}}}, "notes_on_the_results": {"known_limit": "A later test found that the cells of amorphous Mg₅₃Mo₂₆Ni₂₁ have partly unmixed. On average, Mo is 42% of the atoms in a cell's richer half and 7% in the other, where a random mix would give about 33% and 19%. The means over the cells may therefore depend on their size, and needn't be a uniform film's.", "remarks": ["Cell 1 gave no elastic constants. An atom moved by over 0.15 Å under a strain of 1%, which doesn't count as elastic.", "Cell 3 gave no elastic constants. An atom moved by over 0.15 Å under a strain of 1%, which doesn't count as elastic.", "Cell 6 gave no elastic constants. An atom moved by over 0.15 Å under a strain of 1%, which doesn't count as elastic."]}, "run_times": ["tight r²SCAN relaxation in our DFT code, 6 runs (100 atoms): 39 to 207 s each on 16 vCPUs (AMD EPYC, Intel Xeon).", "r²SCAN relaxations in our DFT code at a strain of each sign, 21 runs (100 atoms): 81 to 251 s each on 16 vCPUs (AMD EPYC, Intel Xeon)."]}